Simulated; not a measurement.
{"formula": "ZnCoMnF6", "space_group": "P-31c", "property": "effective masses", "method": {"name": "r²SCAN+U without spin–orbit coupling or phonons, as the bare bands' conductivity masses, averaged over each edge's carriers at 300 K", "program": "The DFT code and BoltzTraP2 26.3.1"}, "notes": ["A carrier's mass is the harmonic mean over directions.", "The distance to the next band is the least at one k-point, among the states within 0.1 eV of the edge.", "A density-of-states mass is that of one band with both spins which would hold as many carriers.", "The moments are held in their order, which a real crystal may have lost at 300 K. Another order, even of nearly the same energy, can halve or double a heavy mass.", "These masses can depend strongly on the U, and with the same U two codes differed by a quarter in one of our tests. Real carriers in such a crystal may hop as small polarons, which are left out.", "The remaining notes are on the crystal's structure and ground state.", "In our tests on five chlorides and bromides, the gap in r²SCAN with a U was up to 1.5 eV too narrow. We have tested no fluoride, whose gap may be several eV too narrow.", "r²SCAN+U can choose the wrong magnetic order, or give one to a crystal that really has none."], "caution": "Some of these results are doubtful; see the notes after them.", "values": {"electron_mass_mₑ": 0.56, "electron_masses_by_direction_mₑ": {"in the ab plane": 0.54, "along c": 0.61}, "electron_density_of_states_mass_mₑ": 0.34, "effective_density_of_conduction_states_at_300_K_per_cm3": 5e+18, "conduction_bottom_at": "Γ", "distance_to_the_next_conduction_band_of_its_spin_eV": 0.19, "distance_to_the_conduction_bottom_of_the_other_spin_eV": 0.32, "hole_mass_mₑ": 4.1, "hole_masses_by_direction_mₑ": {"in the ab plane": 5.8, "along c": 2.5}, "hole_density_of_states_mass_mₑ": 4.2, "effective_density_of_valence_states_at_300_K_per_cm3": 2.2e+20, "valence_top_at": "Γ", "distance_to_the_next_valence_band_of_its_spin_eV": 0.0, "distance_to_the_valence_top_of_the_other_spin_eV": 1.37}, "structure": {"cell": {"a": 5.233, "c": 9.107}, "sites": [["Zn", "2c", "1/3", "2/3", 0.25], ["Co", "2d", "2/3", "1/3", 0.25], ["Mn", "2b", 0, 0, 0], ["F", "12i", -0.0022, 0.338, 0.632]], "relaxed_in": "r²SCAN+U (U = 2.3 eV on Co and 1.7 eV on Mn)", "starting_structure": "a calculated one from the Alexandria database"}, "ground_state": {"method": "r²SCAN+U", "program": "dft", "energy_above_hull_meV_per_atom": 15, "magnetic_order": "ferrimagnetic"}, "notes_on_the_results": {"notes": ["Two bands of one spin meet at the valence top, to within 5 meV."], "on_the_method": {"known_error": "We have no test on magnets or on bands as narrow as its holes', whose masses depend strongly on the functional and the U, and whose real carriers often hop as small polarons."}}, "run_times": {"this_property": ["r²SCAN+U single point with band energies, 5 runs (18 atoms, 196 k-points, spin-polarised): from 14 s (bands at 40 k-points) to 33 s (bands at 320 k-points) on 16 vCPUs (AMD EPYC), summing to 1.9 min.", "BoltzTraP2, band interpolation and Boltzmann transport (18 atoms, 8 bands, 268 irreducible k-points): 7 s on 4 vCPUs (Intel Xeon).", "Together these used 31 vCPU-minutes."]}}